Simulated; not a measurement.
{"series": "Guests in place of Al at the coincidence interface of NiAl(110) with two sheets of graphene", "what_changes": "the guest", "about": "These values are gathered from the members' own records, and the series may have further members that aren't given here. A pair of members is compared in the methods that have both. The methods disagree on it if two put it in opposite orders, each by more than any stated margin, and it's otherwise too close to tell if one is within that margin. Signs are counted likewise. A percentage is null where the mean size is within the margin. Agreement between methods doesn't show that they're right.", "quantities": [{"quantity": "segregation energy, in eV: the guest's lowest form at the interface less its lowest in the bulk, so negative where it's bound", "methods_and_checks": ["r²SCAN+rVV10 relaxations, from a learned potential's search, with the other methods as single points on those structures, scaled to their own lattices. They're at 0 K, with one guest in a small periodic cell. A guest is kept to its named sort of site, in the bulk too, though it may prefer another. In our tests on 6 cases at interfaces, twice the area moved the lowest segregation energy by 0.04 eV on average (8% of the mean size, and at most 0.11 eV), and the change in the work of separation by 0.07 eV on average (8% of the mean size, and at most 0.18 eV). Harder searches on other potentials found a form over 0.05 eV lower, in the bulk or at the interface, in none of 20 random cases, and on the faces in 4 of 20. None of those tests had a compound wire or SiO2. Too few measurements could be compared to pass or fail our segregation energies at interfaces. Against the only one, a loosely measured enthalpy at Al's interface with Al₂O₃, r²SCAN bound the guest too weakly, by 57% of the measured size."], "members": [{"member": "Si in place of Al", "r²SCAN+rVV10": -0.3, "rev-vdW-DF2": -0.27, "RPBE+D4": -0.19}, {"member": "P in place of Al", "r²SCAN+rVV10": -1.13, "rev-vdW-DF2": -0.98, "RPBE+D4": -0.94}, {"member": "S in place of Al", "r²SCAN+rVV10": -2.03, "rev-vdW-DF2": -1.71, "RPBE+D4": -1.71}, {"member": "Cl in place of Al", "r²SCAN+rVV10": -3.34, "rev-vdW-DF2": -2.86, "RPBE+D4": -3.24}, {"member": "Ti in place of Al", "r²SCAN+rVV10": -0.18, "rev-vdW-DF2": -0.17, "RPBE+D4": -0.23}, {"member": "Mn in place of Al", "r²SCAN+rVV10": 0.04, "rev-vdW-DF2": 0.0, "RPBE+D4": -0.03}, {"member": "Ni in place of Al", "r²SCAN+rVV10": 0.06, "rev-vdW-DF2": 0.08, "RPBE+D4": 0.11}, {"member": "Cu in place of Al", "r²SCAN+rVV10": 0.15, "rev-vdW-DF2": 0.16, "RPBE+D4": 0.18}, {"member": "Ru in place of Al", "r²SCAN+rVV10": -0.04, "rev-vdW-DF2": 0.0, "RPBE+D4": 0.0}], "agreement": {"margin": 0.05, "all methods": {"on_each_member's_sign": {"agree": 7, "disagree": 0, "too_close_to_tell": 2}, "on_each_pair's_order": {"agree": 33, "disagree": 0, "too_close_to_tell": 3}}, "rev-vdW-DF2 against r²SCAN+rVV10": {"on_each_member's_sign": {"agree": 7, "disagree": 0, "too_close_to_tell": 2}, "on_each_pair's_order": {"agree": 34, "disagree": 0, "too_close_to_tell": 2}, "mean_difference": 0.113, "mean_absolute_difference_as_percent_of_the_mean_size": 15.1, "mean_absolute_difference_in_changes_between_members_as_percent_of_their_mean_size": 14.5}, "RPBE+D4 against r²SCAN+rVV10": {"on_each_member's_sign": {"agree": 7, "disagree": 0, "too_close_to_tell": 2}, "on_each_pair's_order": {"agree": 33, "disagree": 0, "too_close_to_tell": 3}, "mean_difference": 0.08, "mean_absolute_difference_as_percent_of_the_mean_size": 13.2, "mean_absolute_difference_in_changes_between_members_as_percent_of_their_mean_size": 11.0}}}, {"quantity": "change in the ideal work of separation, in eV for each guest, when the interface is parted into two free faces, with the guest on the face of the wire", "methods_and_checks": ["r²SCAN+rVV10 relaxations, from a learned potential's search, with the other methods as single points on those structures, scaled to their own lattices. They're at 0 K, with one guest in a small periodic cell. A guest is kept to its named sort of site, in the bulk too, though it may prefer another. In our tests on 6 cases at interfaces, twice the area moved the lowest segregation energy by 0.04 eV on average (8% of the mean size, and at most 0.11 eV), and the change in the work of separation by 0.07 eV on average (8% of the mean size, and at most 0.18 eV). Harder searches on other potentials found a form over 0.05 eV lower, in the bulk or at the interface, in none of 20 random cases, and on the faces in 4 of 20. None of those tests had a compound wire or SiO2. This sort missed its lab check, of the sign of a guest's effect on adhesion. With the guest in the lowest form that counted on either face, r²SCAN (in some cases r²SCAN+rVV10) had the right sign in 12 of 13 cases where it lowers a measured adhesion, and in 6 of 11 where it raises one (3 of 11 before we found values on oxides' faces unsound, and stopped counting them). With the guest kept on the wire's face those were 9 of 13 and 9 of 11. Most of the measurements are loose, and a bare face can be far more reactive than a real one."], "members": [{"member": "Si in place of Al", "r²SCAN+rVV10": 0.03, "rev-vdW-DF2": 0.02, "RPBE+D4": 0.0}, {"member": "P in place of Al", "r²SCAN+rVV10": 0.03, "rev-vdW-DF2": 0.02, "RPBE+D4": 0.0}, {"member": "S in place of Al", "r²SCAN+rVV10": -0.03, "rev-vdW-DF2": -0.03, "RPBE+D4": -0.01}, {"member": "Cl in place of Al", "r²SCAN+rVV10": -0.48, "rev-vdW-DF2": -0.5, "RPBE+D4": -0.41}, {"member": "Ti in place of Al", "r²SCAN+rVV10": 0.01, "rev-vdW-DF2": 0.0, "RPBE+D4": 0.02}, {"member": "Mn in place of Al", "r²SCAN+rVV10": 0.0, "rev-vdW-DF2": 0.0, "RPBE+D4": 0.01}, {"member": "Ni in place of Al", "r²SCAN+rVV10": 0.0, "rev-vdW-DF2": 0.0, "RPBE+D4": -0.03}, {"member": "Cu in place of Al", "r²SCAN+rVV10": -0.01, "rev-vdW-DF2": -0.01, "RPBE+D4": -0.02}, {"member": "Ru in place of Al", "r²SCAN+rVV10": 0.01, "rev-vdW-DF2": 0.01, "RPBE+D4": -0.01}], "agreement": {"margin": 0.05, "all methods": {"on_each_member's_sign": {"agree": 1, "disagree": 0, "too_close_to_tell": 8}, "on_each_pair's_order": {"agree": 8, "disagree": 0, "too_close_to_tell": 28}}, "rev-vdW-DF2 against r²SCAN+rVV10": {"on_each_member's_sign": {"agree": 1, "disagree": 0, "too_close_to_tell": 8}, "on_each_pair's_order": {"agree": 8, "disagree": 0, "too_close_to_tell": 28}, "mean_difference": -0.00556, "mean_absolute_difference_as_percent_of_the_mean_size": 8.3, "mean_absolute_difference_in_changes_between_members_as_percent_of_their_mean_size": 6.2}, "RPBE+D4 against r²SCAN+rVV10": {"on_each_member's_sign": {"agree": 1, "disagree": 0, "too_close_to_tell": 8}, "on_each_pair's_order": {"agree": 8, "disagree": 0, "too_close_to_tell": 28}, "mean_difference": -0.00111, "mean_absolute_difference_as_percent_of_the_mean_size": 38.3, "mean_absolute_difference_in_changes_between_members_as_percent_of_their_mean_size": 29.1}}}]}